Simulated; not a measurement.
{"formula": "C4H6AuClN2", "space_group": "P-1", "property": "orbital make-up of the electronic states", "method": {"name": "r²SCAN+rVV10, with Löwdin's projections of the states", "program": "our DFT code", "known_error": "In our tests on 61 crystals, our DFT code and VASP agreed within 0.05 eV on a centre and 1 point on a share nine times in ten, but another choice of orbitals often changes a share by 10 to 60% of itself, and typically moves a centre by 0.1 eV, or by 0.3 for an early metal's d and 0.7 for a metal's p."}, "notes": ["Our DFT code projects the states on free atoms' orbitals, made orthogonal by Löwdin's method, and our own script averages over energy, so counts and shares are approximate.", "A shell's centre is the mean energy of the middle 80% of its filled states, over all its element's atoms, and its marks are the means around their 10% and 90% points. Its count includes its share of the bonds, so a formally empty shell has one too.", "Energies are from the valence-band top, and states are counted down to −12 eV. A shell may have gaps between its marks, so its centre is a mean and needn't be a level. Weight in a distant band can pull a mark far out, and the centre too.", "The shares of the highest filled and the lowest empty state are means over any states that are degenerate with them. Those within 0.3 eV can differ, since a flatter band nearby can outweigh that state.", "The rest of the states lies in shells that aren't named, such as most elements' outer s, or in no orbital, as between the atoms. Most metals' empty p shells aren't projected on, so their neighbours' counts and shares take in part of that weight.", "These states are calculated without spin–orbit coupling, which would split Au 5d.", "The remaining notes are on the crystal's structure and ground state.", "In a crystal of molecules, the gap in r²SCAN+rVV10 was typically 35 to 45% narrower than by G₀W₀ in our tests.", "With spin–orbit coupling a gap in r²SCAN+rVV10 is usually too narrow, so it needn't be nearer the real one than the gap without."], "caution": "Some of these results are doubtful; see the notes after them.", "values": {"filled_shells": {"Au 5d": {"electrons_per_atom": 9.5, "centre_eV": -2.48, "lower_mark_eV": -4.5, "upper_mark_eV": -1.0}, "C 2p": {"electrons_per_atom": 2.8, "centre_eV": -5.97, "lower_mark_eV": -10.3, "upper_mark_eV": -1.5}, "N 2p": {"electrons_per_atom": 3.3, "centre_eV": -6.24, "lower_mark_eV": -10.8, "upper_mark_eV": -2.4}, "H 1s": {"electrons_per_atom": 0.7, "centre_eV": -6.83, "lower_mark_eV": -10.4, "upper_mark_eV": -4.5}, "Cl 3p": {"electrons_per_atom": 5.6, "centre_eV": -2.57, "lower_mark_eV": -4.8, "upper_mark_eV": -0.8}}, "shares_within_0.3_eV_of_the_valence_band_top_percent": {"Au 5d": 57, "Cl 3p": 12, "N 2p": 5, "C 2p": 1, "the rest": 24}, "shares_within_0.3_eV_of_the_conduction_band_bottom_percent": {"C 2p": 31, "N 2p": 19, "Cl 3p": 9, "Au 5d": 5, "H 1s": 5, "the rest": 31}, "shares_of_the_highest_filled_state_percent": {"Au 5d": 57, "Cl 3p": 13, "N 2p": 5, "C 2p": 1, "the rest": 24}, "shares_of_the_lowest_empty_state_percent": {"C 2p": 29, "N 2p": 17, "Cl 3p": 10, "Au 5d": 5, "H 1s": 3, "the rest": 36}}, "structure": {"cell": {"a": 8.996, "b": 8.742, "c": 9.932, "alpha": 66.74, "beta": 81.02, "gamma": 61.16}, "sites": [["Au", "1a", 0, 0, 0], ["Au", "1f", 0.5, 0, 0.5], ["Au", "2i", 0.1949, 0.9709, 0.6809], ["C", "2i", 0.069, 0.2333, 0.1132], ["C", "2i", 0.1701, 0.4189, 0.1759], ["C", "2i", 0.2701, 0.1207, 0.9733], ["C", "2i", 0.3075, 0.2293, 0.016], ["C", "2i", 0.3308, 0.6327, 0.2654], ["C", "2i", 0.3435, 0.328, 0.6019], ["C", "2i", 0.3797, 0.8207, 0.3708], ["C", "2i", 0.3905, 0.4187, 0.6579], ["N", "2i", 0.1209, 0.1246, 0.0347], ["N", "2i", 0.1793, 0.2992, 0.1034], ["N", "2i", 0.4356, 0.6774, 0.3251], ["N", "2i", 0.4883, 0.1789, 0.5847], ["H", "2i", 0.0439, 0.7358, 0.824], ["H", "2i", 0.0389, 0.4966, 0.2009], ["H", "2i", 0.2172, 0.5154, 0.1023], ["H", "2i", 0.2034, 0.6893, 0.3058], ["H", "2i", 0.2191, 0.3585, 0.5722], ["H", "2i", 0.2475, 0.3323, 0.2779], ["H", "2i", 0.2474, 0.9152, 0.3753], ["H", "2i", 0.3357, 0.044, 0.902], ["H", "2i", 0.3184, 0.5418, 0.6857], ["H", "2i", 0.327, 0.6921, 0.1457], ["H", "2i", 0.3872, 0.4808, 0.3014], ["H", "2i", 0.4106, 0.2643, -0.0065], ["Cl", "2i", 0.016, 0.2257, 0.494], ["Cl", "2i", 0.3665, 0.7058, 0.8671]], "relaxed_in": "r²SCAN+rVV10", "starting_structure": "a measured one from the Crystallography Open Database"}, "ground_state": {"method": "r²SCAN+rVV10", "program": "our DFT code", "energy_above_hull_meV_per_atom": 242, "magnetic_order": "none"}, "notes_on_the_results": {"notes": ["What a shell has below the lowest energy that is counted, as in the 2s bands of N, O and F, is left out, so its count can be short. That limit may run through a band here, so the marks and centres of C 2p, N 2p and H 1s may depend on it.", "The remaining notes are on the crystal's structure and ground state.", "Its volume ends 8% smaller and its cell's b ends 7% shorter than in the measured structure from which it began. The calculation leaves out thermal and zero-point expansion."]}, "run_times": {"this_property": ["Our DFT code, r²SCAN+rVV10 single point with density of states (56 atoms, 48 k-points, 336-point k-mesh for the density of states): 2.4 min on 16 vCPUs (AMD EPYC)."]}}